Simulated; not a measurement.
{"formula": "Ca3Fe2O7", "space_group": "Cmc2_1", "property": "vacancy", "of": {"defect": "Fe vacancy", "charge": 0}, "method": {"name": "r²SCAN+U (U = 2.5 eV on Fe) supercell, relaxed in a fixed cell", "program": "dft", "known_error": ""}, "notes": ["It is in a ferromagnetic supercell of 96 atoms that repeats every 10.7 Å.", "No start put an electron or a hole on a chosen atom, so a lower state in which one is trapped may have been missed.", "With a U, the energy of elemental Fe has a shift that is fitted to measured formation enthalpies.", "In the compound the chemical potential of Fe is at most its element's, and wherever it is lower, the vacancy costs less by as much.", "The remaining notes are on the crystal's structure and ground state.", "r²SCAN+U can choose the wrong magnetic order, or give one to a crystal that really has none."], "caution": "The crystal's structure or ground state is in some doubt; see the notes after the results.", "structure": {"cell": {"a": 19.235, "b": 5.357, "c": 5.334}, "sites": [["Ca", "4a", 0, 0.2447, 0], ["Ca", "8b", 0.1857, 0.2387, 0.0583], ["Fe", "8b", 0.0989, 0.2514, 0.5325], ["O", "4a", 0, 0.3134, 0.5427], ["O", "8b", 0.0851, 0.03, 0.2516], ["O", "8b", 0.1094, 0.4698, 0.812], ["O", "8b", 0.1973, 0.1988, 0.5222]], "relaxed_in": "r²SCAN+U (U = 2.5 eV on Fe)", "starting_structure": "a calculated one from the Materials Project"}, "values": {"formation_energy_with_its_atom_put_in_its_element_eV": 6.41, "the_same_with_no_atom_moved_eV": 8.49, "element_as": "Fe's fitted energy", "change_of_net_moment_muB": -6.0}, "ground_state": {"method": "r²SCAN+U", "program": "dft", "energy_above_hull_meV_per_atom": 0, "magnetic_order": "ferromagnetic", "kind_of_order_is_decided_in_this_method": false}, "notes_on_the_results": {"notes": ["Relaxing moves the nearest atoms: 6 O by 0.12 Å outwards on average. That counts only the distance from the site, and the whole move is up to 1.91 Å. The distances that shorten by 0.4 Å or more, to under 3.6 Å, are 1 O–O from 2.70 to 1.33 Å, 1 Ca–O from 4.40 to 2.68 Å, 2 Ca–O from 4.54 to 3.39 Å, 1 Ca–O from 4.31 to 3.59 Å, 1 O–O from 3.99 to 2.90 Å and 1 O–O from 4.21 to 2.99 Å.", "The vacancy is set against the supercell relaxed without it, which lies 0.06 eV under the undistorted crystal. A learned potential (PET-OMat) gave DFT its first guess. It also pushed the atoms around this vacancy to look for other minima, and the lowest that it reached in that way led DFT to the form that counts. Such a search can miss a still lower one. Also relaxed: the same site from its first guess, 0.25 eV higher (its largest move is Ca's 0.33 Å and its shortest new contact is Ca–O at 2.45 Å). That comparison is only on the relaxation's coarser k-points.", "The remaining notes are on the crystal's structure and ground state.", "The magnetic order is undecided, since the lowest states are too close to rank with confidence.", "The crystal comes out as a metal with its U, which suits insulators: a U favours moments, and an order of charges or orbitals that would open a gap can be missed."]}, "run_times": {"this_property": ["The learned potential PET-OMat, relaxations of a supercell with a vacancy (95 atoms, 1 defect position): 2.0 min on 16 vCPUs (AMD EPYC).", "r²SCAN+U relaxation in a fixed cell, 4 runs (16 k-points, spin-polarised): from 3.6 min (96 atoms, 6 steps) to 12 min (95 atoms, 11 steps) on 16 vCPUs (AMD EPYC), summing to 25 min.", "r²SCAN+U single point, 3 runs (spin-polarised): from 27 s (24 atoms, 64 k-points) to 3.1 min (24 atoms, 540 k-points) on 16 vCPUs (AMD EPYC), summing to 6.2 min.", "r²SCAN+U single point, 2 runs (135 k-points, spin-polarised): 7.6 min (96 atoms) and 9.9 min (95 atoms) on 32 vCPUs (AMD EPYC).", "Together these used 18 vCPU-hours.", "Its runs, timed or not, include those on the perfect crystal, but not any shared ones behind its element's energy."]}}